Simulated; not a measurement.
{"formula": "Ca2CuWO6", "space_group": "P2_1/c", "property": "effective masses", "method": {"name": "r²SCAN without spin–orbit coupling or phonons, as the bare bands' conductivity masses, averaged over each edge's carriers at 300 K", "program": "The DFT code and BoltzTraP2 26.3.1", "known_error": "We have no test on magnets, whose masses depend strongly on the functional."}, "notes": ["A carrier's mass is the harmonic mean over directions.", "The distance to the next band is the least at one k-point, among the states within 0.1 eV of the edge.", "The moments are held in their order, which a real crystal may have lost at 300 K. Another order, even of nearly the same energy, can halve or double a heavy mass.", "Values are capped at 50 mₑ. A heavier mass is only rough, and the interpolation's noise can make it far too light.", "The remaining notes are on the crystal's structure and ground state.", "r²SCAN can choose the wrong magnetic order, or give one to a crystal that really has none."], "caution": "Some of these results are doubtful; see the notes after them.", "structure": {"cell": {"a": 5.468, "b": 5.699, "c": 9.223, "beta": 126.31}, "sites": [["Ca", "4e", 0.2391, 0.0598, 0.7486], ["Cu", "2a", 0, 0, 0], ["W", "2d", 0.5, 0, 0.5], ["O", "4e", 0.167, 0.1812, 0.4548], ["O", "4e", 0.2721, 0.7181, 0.4499], ["O", "4e", 0.3401, 0.0308, 0.2493]], "relaxed_in": "r²SCAN", "starting_structure": "a calculated one from the Alexandria database"}, "values": {"electron_mass_mₑ": 1.3, "electron_masses_by_direction_mₑ": {"along b": 0.94, "along a": 1.0, "normal to the ab plane": 3.1}, "electron_density_of_states_mass_mₑ": 1.4, "effective_density_of_conduction_states_at_300_K_per_cm3": 4.1e+19, "distance_to_the_next_conduction_band_of_its_spin_eV": 0.18, "hole_mass_mₑ": 1.2, "hole_masses_by_direction_mₑ": {"along b": 0.79, "along a": 0.86, "normal to the ab plane": "over 50"}, "hole_density_of_states_mass_mₑ": 4.1, "effective_density_of_valence_states_at_300_K_per_cm3": 2.1e+20, "distance_to_the_next_valence_band_of_its_spin_eV": 0.0}, "ground_state": {"method": "r²SCAN", "program": "dft", "energy_above_hull_meV_per_atom": 50, "magnetic_order": "antiferromagnetic"}, "notes_on_the_results": {"notes": ["Holes: 0.79 mₑ along b, 0.86 along a and 920 normal to the ab plane, with a harmonic mean of 1.24. Their density-of-states mass, with all bands and valleys, is 4.06 mₑ. At the edge's own wavevector, the next band of its spin lies 0.01 eV lower. Among the states within 0.1 eV of the edge, that vertical distance falls to zero.", "The gap of these bands, 0.44 eV, is well under HSE06's, 2.87, but HSE06 can overstate the gaps of such compounds, so either may be the nearer.", "The magnetic cell is twice as large as the crystal's primitive cell. That folds the bands, so the next band can be the same one, brought from another wavevector.", "The remaining notes are on the crystal's structure and ground state.", "In rougher runs, whose k-points may differ, another magnetic order has nearly the lowest one's energy, and a gap in r²SCAN that is about 0.4 eV wider.", "Without a U, the gap in r²SCAN of a compound with moments on an open d shell can be several times too narrow."]}, "run_times": {"this_property": ["r²SCAN single point with band energies, 5 runs (40 atoms, 96 k-points, spin-polarised): from 2.3 min (bands at 37 k-points) to 9.0 min (bands at 320 k-points) on 16 vCPUs (AMD EPYC), summing to 33 min.", "BoltzTraP2, band interpolation and Boltzmann transport (40 atoms, 8 bands, 519 irreducible k-points): 5 s on 4 vCPUs (AMD EPYC).", "Together these used 8.9 vCPU-hours."]}}